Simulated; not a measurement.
{"formula": "ZrAgSi", "space_group": "P-6m2", "property": "electric field gradients and quadrupole couplings", "method": {"name": "r²SCAN", "program": "dft", "known_error": "In our tests on 74 crystals, 83 quadrupole couplings of various elements lay typically 10% from the measured ones, and within 25% four times in five, though small ones can be far off."}, "notes": ["The gradients are for atoms at rest. Vzz is the tensor's principal value of largest size. A coupling is the size of eQVzz/h, for the isotope's tabulated quadrupole moment Q (Stone, IAEA, INDC(NDS)-0833, 2021)."], "caution": "Some of these results are doubtful; see the notes after them.", "values": {"sites": {"Zr": {"Vzz_1e21_V_per_m2": -7.05, "asymmetry": 0.0, "Vzz_axis": "along c (towards a neighbouring Zr)", "isotope": "91Zr", "quadrupole_coupling_size_MHz": 30.0, "highest_NQR_line_MHz": 9.0}, "Ag": {"Vzz_1e21_V_per_m2": 0.76, "asymmetry": 0.0}, "Si": {"Vzz_1e21_V_per_m2": 3.33, "asymmetry": 0.0}}}, "structure": {"cell": {"a": 4.332, "c": 3.23}, "sites": [["Zr", "1a", 0, 0, 0], ["Ag", "1d", "1/3", "2/3", 0.5], ["Si", "1f", "2/3", "1/3", 0.5]], "relaxed_in": "r²SCAN", "starting_structure": "a guess, made by putting other elements into a known structure and scaling its cell"}, "ground_state": {"method": "r²SCAN", "program": "dft", "energy_above_hull_meV_per_atom": 314, "magnetic_order": "none"}, "notes_on_the_results": {"notes": ["At Ag and Si, a coarser mesh of k-points may change the gradient by up to a quarter, or by 0.04 × 10²¹ V/m² where it is small.", "The remaining notes are on the crystal's structure and ground state.", "The crystal's relaxation moved far from the starting structure.", "Another structure of this formula, one built by analogy with a form of ZrCuSi, in space group Pnma, lies 140 meV per atom below the crystal."]}, "run_times": {"this_property": ["r²SCAN single point with electric field gradients (3 atoms, 23,660 k-points): 17 s on 16 vCPUs (AMD EPYC).", "r²SCAN single point with electric field gradients (3 atoms, 9,025 k-points): 23 s on 4 vCPUs (AMD EPYC).", "Together these used 6.1 vCPU-minutes."]}}